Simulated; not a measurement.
{"step": "MoF* → Mo* + F*", "covered_by": "C*, 10 in the cell, or 8.9 a nm²", "face": "Mo(110)", "about": "Part of a network of reactions for the thermal atomic layer deposition of Mo on itself. The slab was cut from the crystal at rev-vdW-DF2's lattice (a = 3.149 Å), and is 6.7 Å thick, with its lowest 50% of atoms held. In rev-vdW-DF2's tests of this slab with Cl, CO and an adatom, a finer k-mesh than the energies' moved an energy of adsorption by up to 0.03 eV (1.5%), a wider cell (where the site was the same) by 0.02 eV (0.8%), and more held layers by 0.02 eV (0.9%), where the percentages are of those energies' mean size. ", "method": "Plane-wave PAW DFT in our DFT code. rev-vdW-DF2 made the structures and vibrations, from starts that learned potentials proposed, and r²SCAN+rVV10, optB88-vdW and RPBE are single points on those structures. optB88-vdW is close kin to rev-vdW-DF2, so their agreement shows little. RPBE has no dispersion, so it binds large fragments too weakly, to the slab and to each other. A star marks what is adsorbed. Energies are electronic, with no zero-point energy unless they say so. PET-MAD ran with D3 dispersion. The slab is Mo64, with its lowest 32 atoms held, in a cell of 1.12 nm² by 25 Å, with a dipole correction. Its k-mesh is 2×2 shifted for structures and 3×3 for energies, which are extrapolated from a Gaussian smearing of 0.2 eV. Each energy had a search for lower electronic states. rev-vdW-DF2's also tested for a magnet, and the other methods have spin only where it found one. In a bond or a structure the slab's atoms are marked (s) and the layer's (l), and z is from the slab's highest atom under the layer alone. Atoms count as bonded within 1.22 times the sum of their covalent radii plus 0.1 Å, and hollows of different stacking aren't told apart. Wavenumbers are with the slab held still, so by the reduced mass the stretch of a bond to one of its atoms is too low, by up to about half where that atom is much the lighter. The layer is held still too, so the stretch of a heavy atom's bond to one of its light atoms can be several times too low. The layer's copies are spectators, and whatever the equation names is added to them. Every structure has that same count, which stay whole on the slab but are arranged anew, and its energy is taken against the layer alone, as its own search arranged it, which needn't be the lowest way. What is added can squeeze the spectators into the rest of a small cell, which can cost more than on a wide face at this coverage. Only a metal atom that is added, bare or in a complex, may bond to spectators, and not if one of its ligands is their like. Any other bond to one counts as another species, and so as another step. Whether such a layer would form, or last at a process's temperature, isn't tested here. Each reactant and product is at its lowest found, in a cell of its own with the whole layer.", "the_layer_alone_in_rev-vdW-DF2": {"copies_by_their_bonds": {"C to 3 Mo": 3, "C to 5 Mo": 3, "C to 6 Mo": 2, "C to 4 Mo": 2}, "copies_under_a_slab_atom": 4, "it_rebuilds_the_face": "It moves atoms of the slab by up to about 1.5 Å."}, "search": "The learned potential PET-MAD began 18 scans and 40 guesses with the bonds half made, tried tops in 80 further arrangements of the spectators, and refined the lowest. DFT tried 2 of its lowest paths, and a lower one may exist. Moves between sites, of the spectators too, are taken to be faster than the step.", "known_errors": ["Against 15 barriers of small molecules on Ru, Rh, Ir and NiAl, derived from measurements (three are those of functionals that match molecular beams, one of them RPBE), the mean absolute error was 0.41 eV (46% of the mean size) in rev-vdW-DF2, 0.50 (55%) in r²SCAN+rVV10, 0.35 (39%) in optB88-vdW and 0.16 (18%) in RPBE. On average rev-vdW-DF2 put the 7 from the gas 0.56 eV (77%) too low, the 5 splittings on the surface 0.29 eV (31%) too low and the 3 recombinations 0.28 eV (22%) too high. In rev-vdW-DF2, 29 differences between them of over 0.2 eV (0.87 on average) were 58% off, and 86% had the right sign. So rev-vdW-DF2 missed our pass mark (0.2 eV and 25%, with differences under 50% off and 85% right in sign). RPBE met it. Trends between faces are barely tested. No measured case had a halogen, a precursor or a large ligand, or was on Mo or a silicide.", "In all 26 whole reactions that were checked against tabulated enthalpies (of metal halides, carbonyls and RuO₄), all four methods put the way from the gaseous precursor to the film too far uphill, by a mean 1.6 to 1.9 eV a molecule (47% to 57% of the mean size). Their spread doesn't show this error, and how it's shared among the steps is unknown.", "That check is of clean faces. Among spectators only two values were checked, water's binding among O on Ru and CO's barrier to burning among O on Rh (with 0.44 of a layer, against the measured 0.5), and the mean absolute error was 0.18 eV (20% of the mean size) in rev-vdW-DF2, 0.33 (37%) in r²SCAN+rVV10, 0.18 (21%) in optB88-vdW and 0.27 (30%) in RPBE. These are too few for a pass.", "A lower arrangement may exist. A fragment that is no step's reactant has seldom had such a start.", "Of 161 random states and tops on covered faces, a search twice as long from another seed found one lower by over 0.1 eV for 29 (18%), by 1.12 eV at most, and only a higher one for 25. It found one for 1 of the 2 that had none.", "In 14 random cases with no spin in the narrower cells, VASP's r²SCAN+rVV10 gave the saddles' heights over their two ends within 0.008 eV of this program's on average (1.0% of their mean size), and 0.04 eV at worst."], "outcome": "The top is a saddle that was converged on DFT's forces, with a negative curvature along its mode. DFT relaxations from its two sides gave the structures before and after it. Those could stop at 0.05 eV/Å, so either may be a shelf and no true minimum.", "top_above_the_reactants_eV": {"covered": {"r²SCAN+rVV10": 1.1, "optB88-vdW": 0.9, "RPBE": 0.96}, "clean": {"rev-vdW-DF2": 0.58, "r²SCAN+rVV10": 0.62, "optB88-vdW": 0.55, "RPBE": 0.72}}, "top_above_the_products_eV": {"covered": {"r²SCAN+rVV10": 1.34, "optB88-vdW": 1.37, "RPBE": 1.36}, "clean": {"rev-vdW-DF2": 0.42, "r²SCAN+rVV10": 0.5, "optB88-vdW": 0.42, "RPBE": 0.31}}, "reaction_energy_eV": {"covered": {"rev-vdW-DF2": -0.31, "r²SCAN+rVV10": -0.24, "optB88-vdW": -0.47, "RPBE": -0.4, "range": "0.23 eV, 65% of their mean size (0.23 eV without RPBE)", "signs": "agree"}, "clean": {"rev-vdW-DF2": 0.16, "r²SCAN+rVV10": 0.12, "optB88-vdW": 0.13, "RPBE": 0.41}}, "rise_of_the_top_from_the_clean_face_eV": {"r²SCAN+rVV10": -0.99, "optB88-vdW": -0.83, "signs": "agree"}, "rates": {"about": "By transition-state theory, at kT/h over the highest in free energy of the top and the two sides, with no tunnelling, diffusion or count of equivalent paths. Where two fragments meet, a constant is per site, and is to be multiplied by both coverages. The adsorbate's atoms vibrate harmonically on a rigid slab, with imaginary modes and those under 50 cm⁻¹ raised to that, which understates the entropy of what is loosely bound. They leave out the layer's own vibrations and the entropy of its arrangements.", "°C": [200, 300, 400], "forward": {"rev-vdW-DF2_zero_point_change_to_the_top_eV": -0.02, "rev-vdW-DF2_prefactor_over_the_top_at_300_°C_per_s": "2.3e+12", "log10_rate_constant_per_s": {"rev-vdW-DF2": [2.7, 4.4, 5.6], "r²SCAN+rVV10": [0.8, 2.8, 4.2], "optB88-vdW": [2.9, 4.6, 5.7], "RPBE": [2.3, 4.0, 5.3], "range": [2.1, 1.8, 1.5], "range_without_RPBE": [2.1, 1.8, 1.5]}}, "backward": {"rev-vdW-DF2_zero_point_change_to_the_top_eV": -0.02, "rev-vdW-DF2_prefactor_over_the_top_at_300_°C_per_s": "4.4e+12", "log10_rate_constant_per_s": {"rev-vdW-DF2": [-0.3, 2.0, 3.6], "r²SCAN+rVV10": [-1.5, 1.0, 2.8], "optB88-vdW": [-1.8, 0.7, 2.5], "RPBE": [-1.7, 0.9, 2.6], "range": [1.5, 1.3, 1.1], "range_without_RPBE": [1.5, 1.3, 1.1]}}}, "in_rev-vdW-DF2": {"apart": {"MoF*": "Mo to 5 Mo; Mo to a spectator's C (×2)", "Mo*": "Mo to 4 Mo; Mo to a spectator's C (×2)", "F*": "F to 1 Mo"}, "along_the_path": {"before": {"eV_against_the_top_on_the_structures_mesh": -0.32, "parting_Mo1–F2_Å": 2.12, "bonded": "Mo to 6 Mo; F to 1 Mo; Mo to a spectator's C (×2)"}, "top": {"eV_against_the_top_on_the_structures_mesh": 0.0, "parting_Mo1–F2_Å": 3.02, "bonded": "Mo to 6 Mo; F to 1 Mo; Mo to a spectator's C (×2)"}, "after": {"eV_against_the_top_on_the_structures_mesh": -0.01, "parting_Mo1–F2_Å": 3.39, "bonded": "Mo to 6 Mo; F to 1 Mo; Mo to a spectator's C (×2)"}}, "at_the_top": {"bonds_to_the_slab_Å": {"Mo1–Mo(s)": [2.41, 2.81, 2.88, 3.13, 3.21, 3.22], "F2–Mo(s)": [1.92]}, "bader_charge_e": 0.06, "bader_charges_e": {"Mo1": 0.72, "F2": -0.66}, "work_function_eV": {"the_layer_alone": 5.08, "with_it": 5.18}, "wavenumbers_cm-1": "47i 107 144 182 213 515", "to_the_nearest_spectators_Å": ["Mo1–C(l) 2.07", "Mo1–C(l) 2.15", "F2–C(l) 3.18"], "structure_Å": "Mo1 0.00 0.00 0.60; F2 2.65 -0.34 2.00; Mo(s) -1.09 -1.74 -1.32; Mo(s) -2.03 0.93 -1.22; Mo(s) 1.65 -1.86 -1.31; Mo(s) 0.87 0.47 -1.61; Mo(s) 0.20 2.81 -0.93; Mo(s) 3.19 0.04 0.20; C(l) -1.96 -0.60 0.30; C(l) 1.45 1.53 0.15; C(l) 5.22 -0.77 0.18"}}, "doubts": ["Some of these results are doubtful; see the notes after them."], "notes_on_the_results": {"doubts": ["MoF*, with the layer, moves an atom of the slab by about 1.7 Å, so it doesn't simply lie on the face as that was cut.", "Mo*, with the layer, moves an atom of the slab by about 1.57 Å, so it doesn't simply lie on the face as that was cut.", "F*, with the layer, moves an atom of the slab by about 1.9 Å, so it doesn't simply lie on the face as that was cut.", "The top, with the layer, moves an atom of the slab by about 1.77 Å, so it doesn't simply lie on the face as that was cut.", "In rev-vdW-DF2 the minimum just after the top is shallow, and lies about 1.21 eV above the products' own states. The way on from there wasn't followed, so the barrier may be too low."]}, "run_times": ["a search for a fragment's layers with the learned potential PET-MAD (82 atoms): 2,179 s on 16 vCPUs (AMD EPYC).", "anneals by molecular dynamics, and relaxations with a learned potential, and not DFT (74 atoms): 106 s on one shared H100.", "relaxations with a learned potential, and not DFT (74 atoms): 1 s on one shared H100.", "rev-vdW-DF2 relaxation of a slab in our DFT code, 5 runs (74 atoms): 49 to 163 s each on 16 vCPUs (AMD EPYC).", "rev-vdW-DF2 single point on a slab in our DFT code, with a search for lower electronic states, 4 runs (74 to 76 atoms): 59 to 1,737 s each on 16 vCPUs (AMD EPYC, Intel Xeon).", "a search for a fragment's poses with the learned potential PET-MAD (66 atoms): 68 s on 16 vCPUs (AMD EPYC).", "a search for a step's saddles with the learned potential PET-MAD, 2 runs (66 to 76 atoms): 312 to 794 s each on 16 vCPUs (AMD EPYC).", "a search for a fragment's poses among spectators with the learned potential PET-MAD (76 atoms): 274 s on 16 vCPUs (Intel Xeon).", "rev-vdW-DF2 search for a saddle and its ends in our DFT code, with the learned potential PET-MAD choosing the steps (76 atoms): 1,308 s on 16 vCPUs (Intel Xeon).", "r²SCAN+rVV10 single point on a slab in our DFT code, with a search for lower electronic states, 2 runs (74 to 76 atoms): 194 to 213 s each on 16 vCPUs (AMD EPYC).", "optB88-vdW single point on a slab in our DFT code, with a search for lower electronic states, 2 runs (74 to 76 atoms): 71 to 110 s each on 16 vCPUs (Intel Xeon).", "RPBE single point on a slab in our DFT code, with a search for lower electronic states, 2 runs (74 to 76 atoms): 60 to 277 s each on 16 vCPUs (Intel Xeon).", "rev-vdW-DF2 force constants of an adsorbate by finite differences in our DFT code (76 atoms): 549 s on 16 vCPUs (Intel Xeon)."]}